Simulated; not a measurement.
{"formula": "Sc2SeS2", "space_group": "Immm", "property": "Seebeck coefficient against doping and temperature", "of": {"carriers": "holes"}, "method": {"name": "Boltzmann equation at a constant relaxation time, on HSE06's bands with spin–orbit coupling, as our own script fitted them to its levels and r²SCAN's", "program": "The DFT code and BoltzTraP2 26.3.1"}, "notes": ["BoltzTraP2 interpolated the bands from 326 k-points that symmetry leaves distinct, and misses further points near the edges by about 1 meV.", "Each mass is that of one parabolic band with as many holes and the same conductivity or Seebeck coefficient.", "The values without an axis are for grains of all orientations side by side.", "While one sign of carrier conducts, the coefficient depends on how the relaxation time changes with energy, and not on its length. The second set of values has scattering in proportion to the density of states, which in doped crystals missed measurements by more, nearly always falling short, and sometimes had the wrong sign.", "Doping only moves the Fermi level in the static crystal's bands, which is crude at 10²¹ per cm³. Phonon drag and polarons are left out, and whether the crystal can be so doped or so heated isn't calculated.", "The remaining notes are on the crystal's structure and ground state.", "The gap in r²SCAN is typically 20 to 30% too narrow, by our tests."], "caution": "Some of these results are doubtful; see the notes after them.", "structure": {"cell": {"a": 3.765, "b": 5.112, "c": 11.86}, "sites": [["Sc", "4i", 0, 0, 0.1631], ["Se", "2b", 0, 0.5, 0.5], ["S", "4j", 0.5, 0, 0.3098]], "relaxed_in": "r²SCAN", "starting_structure": "a calculated one, made by putting other elements into a structure from the Materials Project or the Crystallography Open Database and relaxing it with the learned potential PET-OMat"}, "values": {"net_doping_per_cm3": [1e+18, 1e+19, 1e+20, 1e+21], "seebeck_coefficient_microvolt_per_K": {"300 K": [402, 221, 126, 54], "600 K": [579, 386, 223, 101], "900 K": [677, 480, 294, 140]}, "seebeck_coefficient_with_scattering_by_density_of_states_microvolt_per_K": {"300 K": [320, 136, 4, 15], "600 K": [438, 244, 78, 26], "900 K": [527, 330, 148, 41]}, "seebeck_coefficient_by_axis_microvolt_per_K": {"a": {"300 K": [389, 205, 99, 51], "600 K": [545, 353, 194, 92], "900 K": [648, 451, 269, 128]}, "b": {"300 K": [401, 219, 119, 40], "600 K": [566, 373, 210, 95], "900 K": [670, 474, 289, 151]}, "c": {"300 K": [434, 258, 165, 60], "600 K": [630, 436, 260, 108], "900 K": [708, 510, 318, 144]}}, "conductivity_over_relaxation_time_1e18_per_ohm_m_s": {"300 K": [0.066, 0.63, 4.9, 34], "600 K": [0.048, 0.47, 4.2, 31], "900 K": [0.037, 0.37, 3.5, 27]}, "conductivity_over_relaxation_time_by_axis_1e18_per_ohm_m_s": {"a": {"300 K": [0.11, 1.1, 6.8, 34], "600 K": [0.068, 0.66, 5.3, 32], "900 K": [0.045, 0.44, 4.0, 28]}, "b": {"300 K": [0.039, 0.37, 2.8, 16], "600 K": [0.027, 0.26, 2.3, 15], "900 K": [0.02, 0.19, 1.8, 13]}, "c": {"300 K": [0.046, 0.46, 5.2, 51], "600 K": [0.05, 0.5, 5.1, 47], "900 K": [0.047, 0.47, 4.6, 41]}}, "fermi_level_below_the_valence_band_top_eV": {"300 K": [-0.05, 0.02, 0.12, 0.28], "600 K": [-0.19, -0.07, 0.07, 0.26], "900 K": [-0.37, -0.19, 0.0, 0.23]}, "conductivity_mass_in_electron_masses": {"300 K": [0.43, 0.45, 0.57, 0.84], "600 K": [0.59, 0.6, 0.66, 0.9], "900 K": [0.76, 0.77, 0.81, 1.0]}, "seebeck_mass_in_electron_masses": {"300 K": [0.49, 0.53, 1.0, 1.8], "600 K": [0.97, 1.0, 1.3, 1.8], "900 K": [1.4, 1.4, 1.5, 1.8]}, "highest_power_factor_over_relaxation_time_1e10_W_per_m_K2_s": {"300 K": 11, "600 K": 33, "900 K": 54}, "doping_at_that_power_factor_per_cm3": {"300 K": 4e+20, "600 K": 7e+20, "900 K": 9e+20}, "seebeck_coefficient_at_that_power_factor_microvolt_per_K": {"300 K": 83, "600 K": 121, "900 K": 144}, "with_a_coefficient_of_at_least_100_microvolt_per_K": {"highest_power_factor_over_relaxation_time_1e10_W_per_m_K2_s": {"300 K": 11}, "doping_at_that_power_factor_per_cm3": {"300 K": 2e+20}, "seebeck_coefficient_at_that_power_factor_microvolt_per_K": {"300 K": 100}}, "gap_of_these_bands_eV": 2.08}, "ground_state": {"method": "r²SCAN", "program": "dft", "energy_above_hull_meV_per_atom": 13, "magnetic_order": "none"}, "notes_on_the_results": {"notes": ["The bands are r²SCAN's, corrected by a fit to HSE06's own levels at 63 k-points. Near the edges the fit misses a point that is left out of it by about 2 meV, on average.", "The bands have a gap of 2.08 eV, against a gap of 1.54 eV in r²SCAN with spin–orbit coupling.", "Within 0.3 eV of their top, the valence bands have maxima at Γ (one valley), at the zone-boundary point k = (0, 0.5, 0.5) (2 valleys, 0.12 eV lower) and at Γ (one valley, 0.14 eV lower). Here k is in the reciprocal axes of the conventional cell. Valleys with a barrier of under 15 meV between them count as one.", "The highest power factor is sought among the dopings of 10¹⁷ to 10²¹ per cm³ that give the coefficient the carriers' own sign, and leave the Fermi level within 0.5 eV of the gap. At 300 K its coefficient is under 100 μV/K in size, so the carriers' own conduction of heat would leave a poor thermoelectric."], "on_the_method": {"known_error": "In our only tests with gaps over 1 eV in r²SCAN, on three oxides and TiCoSb, whose gaps reach 2.2 eV, it fell short of all 14 measured coefficients, typically by a third."}}, "run_times": {"this_property": ["r²SCAN+SOC single point with band energies, 3 runs (5 atoms, 72 k-points): from 7 s (bands at 65 k-points) to 17 s (bands at 193 k-points) on 16 vCPUs (AMD EPYC), summing to 33 s.", "r²SCAN+SOC single point with band energies, 3 runs (5 atoms, 72 k-points): from 6 s (bands at 10 k-points) to 10 s (bands at 15 k-points) on 4 vCPUs, summing to 24 s.", "Gaussian-process model of a hybrid's correction to the bands, 3 runs: 1 to 2 s each on 4 vCPUs, summing to 4 s.", "HSE06+SOC single point with band energies, 2 runs (5 atoms, 48 k-points, light settings): 35 s (bands at 20 k-points) and 50 s (bands at 28 k-points) on 16 vCPUs (AMD EPYC).", "BoltzTraP2, band interpolation and Boltzmann transport (5 atoms, 5 bands, 326 irreducible k-points): 5 s on 4 vCPUs (Intel Xeon).", "BoltzTraP2, band interpolation and search for valleys (5 atoms, 5 bands, 326 irreducible k-points): 4 s on 4 vCPUs (Intel Xeon).", "Together these used 34 vCPU-minutes."]}}